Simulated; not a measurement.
{"material": "amorphous B₀.₅Si₀.₅O₁.₅N₀.₁₇ on GaN", "family": "amorphous insulators on GaN and silicon carbide", "design": {"channel": "GaN", "host": "Si", "guest": "B", "share": 0.5, "nitrogen": 0.1}, "what": "one periodic stack of amorphous B₀.₅Si₀.₅O₁.₅N₀.₁₇ and GaN(0001), with two interfaces", "formula": "Ga120B25H18N129O83Si25", "method": "Quenched from the melt with the learned potential PET-MAD, and partly relaxed in r²SCAN with the channel's inner planes held. The barriers use this stack's line-up, HSE06 edges for the channel, and dielectric-dependent PBE0 edges for the vibrating glass. The channel is two mirrored halves, whose backs are capped with hydrogen and face each other across a gap.", "check_against_measurements": {"summary": "Barriers for holes were compared with 18 photoemission values from three groups, mostly of simple oxides on GaN. A change of insulator within one group's values was 0.63 eV off, against 1.03 eV for predicting no change, but among the metal oxides alone it was hardly better than predicting no change. Barriers for electrons failed the same check (1.6 eV off, no better than no change), and oxynitrides, the interface's own dipole and the other properties are unchecked.", "properties": {"barrier for holes": {"bar": "missed, with an error in a change of 0.63 eV, where 0.5 was allowed and predicting no change gives 1.03", "least_change_taken_as_resolved": "0.65 eV"}}, "failed": {"barrier for electrons": "an error in a change of 1.63 eV, against a bar of 0.50 and 1.60 for predicting no change"}}, "caveats": ["The hybrid's gaps of these glasses can miss those of real films by about 2 eV either way. Silica's is 9.9 eV against a measured 8.9 (Afanas'ev and Stesmans, 2000), and MgO's barriers on GaN are 2.3 eV for holes and 0.1 for electrons, against a measured 1.2 and 2.8 (Supardan and colleagues, 2019)."], "caution": "Some of these results are doubtful; see the notes after them.", "against_photoemission": "This very pair wasn't compared. In the check's SiO₂ on GaN, the barrier for holes is within 0.1 eV of the median of 2 series of measurements (whose values span 1.2 eV). Nitrogen moves the valence edge, and this design may miss by another amount.", "quench_ps": 13.8, "barriers_ev": {"electrons": null, "holes": null}, "r2scan_gap_at_one_k_point_ev": 0.134, "largest_force_left_ev_angstrom": 0.083, "structure_from_learned_potential": {"lattice_angstrom": [[9.567, 5.524, 0.0], [-9.567, 5.524, 0.0], [0.0, 0.0, 47.869]], "sites_fractional": [["Ga", 0.9984, 0.493, 0.586], ["Ga", 0.1643, 0.8295, 0.5847], ["Ga", 0.9974, 0.9949, 0.5867], ["Ga", 0.1611, 0.3296, 0.5881], ["Ga", 0.3347, 0.6706, 0.5863], ["Ga", 0.3309, 0.1638, 0.5871], ["Ga", 0.5055, 0.5041, 0.5855], ["Ga", 0.6581, 0.8327, 0.5837], ["Ga", 0.4984, 0.0031, 0.5828], ["Ga", 0.6666, 0.3332, 0.5862], ["Ga", 0.8394, 0.6662, 0.5828], ["Ga", 0.8319, 0.1686, 0.5849], ["N", 0.1664, 0.6621, 0.5721], ["N", 0.328, 0.9983, 0.572], ["N", 0.1639, 0.1644, 0.5742], ["N", 0.3352, 0.5006, 0.5757], ["N", 0.4943, 0.8335, 0.5708], ["N", 0.4983, 0.3342, 0.5737], ["N", 0.6707, 0.6682, 0.5722], ["N", 0.8299, 0.9975, 0.5737], ["N", 0.6672, 0.1712, 0.5715], ["N", 0.8341, 0.4976, 0.5723], ["N", 0.0004, 0.833, 0.5712], ["N", 0.0013, 0.3316, 0.5711], ["Ga", 0.1665, 0.6657, 0.5318], ["Ga", 0.332, 0.9998, 0.5316], ["Ga", 0.1664, 0.1666, 0.5328], ["Ga", 0.3327, 0.4997, 0.5327], ["Ga", 0.4984, 0.833, 0.5308], ["Ga", 0.4997, 0.3329, 0.5322], ["Ga", 0.6672, 0.6667, 0.5312], ["Ga", 0.8336, 0.0003, 0.5321], ["Ga", 0.6676, 0.1681, 0.5313], ["Ga", 0.8339, 0.4989, 0.5316], ["Ga", 0.0007, 0.8339, 0.531], ["Ga", 0.0006, 0.3336, 0.5315], ["N", 0.0, 0.5, 0.5185], ["N", 0.1667, 0.8333, 0.5185], ["N", 0.0, 0.0, 0.5185], ["N", 0.1667, 0.3333, 0.5185], ["N", 0.3333, 0.6667, 0.5185], ["N", 0.3333, 0.1667, 0.5185], ["N", 0.5, 0.5, 0.5185], ["N", 0.6667, 0.8333, 0.5185], ["N", 0.5, 0.0, 0.5185], ["N", 0.6667, 0.3333, 0.5185], ["N", 0.8333, 0.6667, 0.5185], ["N", 0.8333, 0.1667, 0.5185], ["Ga", 0.0, 0.5, 0.4776], ["Ga", 0.1667, 0.8333, 0.4776], ["Ga", 0.0, 0.0, 0.4776], ["Ga", 0.1667, 0.3333, 0.4776], ["Ga", 0.3333, 0.6667, 0.4776], ["Ga", 0.3333, 0.1667, 0.4776], ["Ga", 0.5, 0.5, 0.4776], ["Ga", 0.6667, 0.8333, 0.4776], ["Ga", 0.5, 0.0, 0.4776], ["Ga", 0.6667, 0.3333, 0.4776], ["Ga", 0.8333, 0.6667, 0.4776], ["Ga", 0.8333, 0.1667, 0.4776], ["N", 0.1667, 0.6667, 0.4642], ["N", 0.3333, 1.0, 0.4642], ["N", 0.1667, 0.1667, 0.4642], ["N", 0.3333, 0.5, 0.4642], ["N", 0.5, 0.8333, 0.4642], ["N", 0.5, 0.3333, 0.4642], ["N", 0.6667, 0.6667, 0.4642], ["N", 0.8333, 1.0, 0.4642], ["N", 0.6667, 0.1667, 0.4642], ["N", 0.8333, 0.5, 0.4642], ["N", 0.0, 0.8333, 0.4642], ["N", 1.0, 0.3333, 0.4642], ["Ga", 0.1667, 0.6667, 0.4234], ["Ga", 0.3333, 1.0, 0.4234], ["Ga", 0.1667, 0.1667, 0.4234], ["Ga", 0.3333, 0.5, 0.4234], ["Ga", 0.5, 0.8333, 0.4234], ["Ga", 0.5, 0.3333, 0.4234], ["Ga", 0.6667, 0.6667, 0.4234], ["Ga", 0.8333, 1.0, 0.4234], ["Ga", 0.6667, 0.1667, 0.4234], ["Ga", 0.8333, 0.5, 0.4234], ["Ga", 0.0, 0.8333, 0.4234], ["Ga", 1.0, 0.3333, 0.4234], ["N", 0.0, 0.5, 0.41], ["N", 0.1667, 0.8333, 0.41], ["N", 0.0, 0.0, 0.41], ["N", 0.1667, 0.3333, 0.41], ["N", 0.3333, 0.6667, 0.41], ["N", 0.3333, 0.1667, 0.41], ["N", 0.5, 0.5, 0.41], ["N", 0.6667, 0.8333, 0.41], ["N", 0.5, 0.0, 0.41], ["N", 0.6667, 0.3333, 0.41], ["N", 0.8333, 0.6667, 0.41], ["N", 0.8333, 0.1667, 0.41], ["Ga", 0.0, 0.5, 0.3691], ["Ga", 0.1667, 0.8333, 0.3691], ["Ga", 0.0, 0.0, 0.3691], ["Ga", 0.1667, 0.3333, 0.3691], ["Ga", 0.3333, 0.6667, 0.3691], ["Ga", 0.3333, 0.1667, 0.3691], ["Ga", 0.5, 0.5, 0.3691], ["Ga", 0.6667, 0.8333, 0.3691], ["Ga", 0.5, 0.0, 0.3691], ["Ga", 0.6667, 0.3333, 0.3691], ["Ga", 0.8333, 0.6667, 0.3691], ["Ga", 0.8333, 0.1667, 0.3691], ["N", 0.1667, 0.6667, 0.3557], ["N", 0.3333, 1.0, 0.3557], ["N", 0.1667, 0.1667, 0.3557], ["N", 0.3333, 0.5, 0.3557], ["N", 0.5, 0.8333, 0.3557], ["N", 0.5, 0.3333, 0.3557], ["N", 0.6667, 0.6667, 0.3557], ["N", 0.8333, 1.0, 0.3557], ["N", 0.6667, 0.1667, 0.3557], ["N", 0.8333, 0.5, 0.3557], ["N", 0.0, 0.8333, 0.3557], ["N", 1.0, 0.3333, 0.3557], ["H", 0.3333, 1.0, 0.3344], ["H", 0.1667, 0.1667, 0.3344], ["H", 0.3333, 0.5, 0.3344], ["H", 0.5, 0.8333, 0.3344], ["H", 0.6667, 0.6667, 0.3344], ["H", 0.6667, 0.1667, 0.3344], ["H", 0.8333, 0.5, 0.3344], ["H", 0.0, 0.8333, 0.3344], ["H", 1.0, 0.3333, 0.3344], ["Ga", 0.9989, 0.4977, 0.0001], ["Ga", 0.1668, 0.8391, 0.9974], ["Ga", 0.9946, 0.9955, 0.0033], ["Ga", 0.1599, 0.3219, 0.0021], ["Ga", 0.3295, 0.6565, 0.9978], ["Ga", 0.3352, 0.1639, 0.0029], ["Ga", 0.4968, 0.4939, 0.0011], ["Ga", 0.6681, 0.8373, 0.0023], ["Ga", 0.4991, 0.9933, 0.9986], ["Ga", 0.663, 0.3311, 0.0], ["Ga", 0.8349, 0.6634, 0.9972], ["Ga", 0.8357, 0.1722, 0.0012], ["N", 0.168, 0.6692, 0.0107], ["N", 0.336, 0.9954, 0.0137], ["N", 0.1642, 0.1599, 0.0147], ["N", 0.3295, 0.4918, 0.0134], ["N", 0.4947, 0.8238, 0.0129], ["N", 0.4995, 0.3334, 0.015], ["N", 0.6659, 0.665, 0.0112], ["N", 0.8304, 0.0033, 0.0155], ["N", 0.6624, 0.1634, 0.0127], ["N", 0.8312, 0.4984, 0.013], ["N", 0.997, 0.8282, 0.0133], ["N", 0.0035, 0.3349, 0.0151], ["Ga", 0.1673, 0.6677, 0.0528], ["Ga", 0.3337, 0.9982, 0.0541], ["Ga", 0.1665, 0.1661, 0.0551], ["Ga", 0.333, 0.4994, 0.0543], ["Ga", 0.4986, 0.832, 0.0539], ["Ga", 0.5005, 0.3336, 0.055], ["Ga", 0.6675, 0.6663, 0.0536], ["Ga", 0.8331, 0.0011, 0.0554], ["Ga", 0.6655, 0.166, 0.0538], ["Ga", 0.8331, 0.5002, 0.0537], ["Ga", 1.0, 0.8316, 0.0539], ["Ga", 0.0005, 0.3338, 0.055], ["N", 0.0, 0.5, 0.0676], ["N", 0.1667, 0.8333, 0.0676], ["N", 0.0, 0.0, 0.0676], ["N", 0.1667, 0.3333, 0.0676], ["N", 0.3333, 0.6667, 0.0676], ["N", 0.3333, 0.1667, 0.0676], ["N", 0.5, 0.5, 0.0676], ["N", 0.6667, 0.8333, 0.0676], ["N", 0.5, 0.0, 0.0676], ["N", 0.6667, 0.3333, 0.0676], ["N", 0.8333, 0.6667, 0.0676], ["N", 0.8333, 0.1667, 0.0676], ["Ga", 0.0, 0.5, 0.1085], ["Ga", 0.1667, 0.8333, 0.1085], ["Ga", 0.0, 0.0, 0.1085], ["Ga", 0.1667, 0.3333, 0.1085], ["Ga", 0.3333, 0.6667, 0.1085], ["Ga", 0.3333, 0.1667, 0.1085], ["Ga", 0.5, 0.5, 0.1085], ["Ga", 0.6667, 0.8333, 0.1085], ["Ga", 0.5, 0.0, 0.1085], ["Ga", 0.6667, 0.3333, 0.1085], ["Ga", 0.8333, 0.6667, 0.1085], ["Ga", 0.8333, 0.1667, 0.1085], ["N", 0.1667, 0.6667, 0.1219], ["N", 0.3333, 1.0, 0.1219], ["N", 0.1667, 0.1667, 0.1219], ["N", 0.3333, 0.5, 0.1219], ["N", 0.5, 0.8333, 0.1219], ["N", 0.5, 0.3333, 0.1219], ["N", 0.6667, 0.6667, 0.1219], ["N", 0.8333, 1.0, 0.1219], ["N", 0.6667, 0.1667, 0.1219], ["N", 0.8333, 0.5, 0.1219], ["N", 0.0, 0.8333, 0.1219], ["N", 1.0, 0.3333, 0.1219], ["Ga", 0.1667, 0.6667, 0.1628], ["Ga", 0.3333, 1.0, 0.1628], ["Ga", 0.1667, 0.1667, 0.1628], ["Ga", 0.3333, 0.5, 0.1628], ["Ga", 0.5, 0.8333, 0.1628], ["Ga", 0.5, 0.3333, 0.1628], ["Ga", 0.6667, 0.6667, 0.1628], ["Ga", 0.8333, 1.0, 0.1628], ["Ga", 0.6667, 0.1667, 0.1628], ["Ga", 0.8333, 0.5, 0.1628], ["Ga", 0.0, 0.8333, 0.1628], ["Ga", 1.0, 0.3333, 0.1628], ["N", 0.0, 0.5, 0.1761], ["N", 0.1667, 0.8333, 0.1761], ["N", 0.0, 0.0, 0.1761], ["N", 0.1667, 0.3333, 0.1761], ["N", 0.3333, 0.6667, 0.1761], ["N", 0.3333, 0.1667, 0.1761], ["N", 0.5, 0.5, 0.1761], ["N", 0.6667, 0.8333, 0.1761], ["N", 0.5, 0.0, 0.1761], ["N", 0.6667, 0.3333, 0.1761], ["N", 0.8333, 0.6667, 0.1761], ["N", 0.8333, 0.1667, 0.1761], ["Ga", 0.0, 0.5, 0.217], ["Ga", 0.1667, 0.8333, 0.217], ["Ga", 0.0, 0.0, 0.217], ["Ga", 0.1667, 0.3333, 0.217], ["Ga", 0.3333, 0.6667, 0.217], ["Ga", 0.3333, 0.1667, 0.217], ["Ga", 0.5, 0.5, 0.217], ["Ga", 0.6667, 0.8333, 0.217], ["Ga", 0.5, 0.0, 0.217], ["Ga", 0.6667, 0.3333, 0.217], ["Ga", 0.8333, 0.6667, 0.217], ["Ga", 0.8333, 0.1667, 0.217], ["N", 0.1667, 0.6667, 0.2304], ["N", 0.3333, 1.0, 0.2304], ["N", 0.1667, 0.1667, 0.2304], ["N", 0.3333, 0.5, 0.2304], ["N", 0.5, 0.8333, 0.2304], ["N", 0.5, 0.3333, 0.2304], ["N", 0.6667, 0.6667, 0.2304], ["N", 0.8333, 1.0, 0.2304], ["N", 0.6667, 0.1667, 0.2304], ["N", 0.8333, 0.5, 0.2304], ["N", 0.0, 0.8333, 0.2304], ["N", 1.0, 0.3333, 0.2304], ["H", 0.3333, 1.0, 0.2517], ["H", 0.1667, 0.1667, 0.2517], ["H", 0.3333, 0.5, 0.2517], ["H", 0.5, 0.8333, 0.2517], ["H", 0.6667, 0.6667, 0.2517], ["H", 0.6667, 0.1667, 0.2517], ["H", 0.8333, 0.5, 0.2517], ["H", 0.0, 0.8333, 0.2517], ["H", 1.0, 0.3333, 0.2517], ["Si", 0.3796, 0.3645, 0.6898], ["Si", 0.8426, 0.1911, 0.9076], ["O", 0.6789, 0.5345, 0.9264], ["O", 0.9569, 0.6911, 0.8064], ["B", 0.5992, 0.6095, 0.8237], ["Si", 0.9896, 0.3227, 0.6367], ["O", 0.0978, 0.4623, 0.7657], ["O", 0.3061, 0.2739, 0.8175], ["O", 0.837, 0.3746, 0.728], ["Si", 0.055, 0.067, 0.786], ["O", 0.8597, 0.2188, 0.9645], ["O", 0.6676, 0.3724, 0.6242], ["O", 0.078, 0.2209, 0.7801], ["O", 0.5746, 0.79, 0.6932], ["O", 0.7184, 0.5196, 0.6728], ["O", 0.0537, 0.2771, 0.7273], ["Si", 0.3158, 0.4592, 0.9483], ["B", 0.716, 0.2473, 0.7246], ["Si", 0.401, 0.0604, 0.8544], ["O", 0.0461, 0.8861, 0.7163], ["O", 0.8378, 0.0077, 0.6895], ["O", 0.422, 0.8598, 0.6621], ["O", 0.3564, 0.0447, 0.9198], ["Si", 0.2857, 0.4594, 0.883], ["B", 0.1274, 0.5269, 0.8505], ["O", 0.982, 0.9413, 0.6234], ["B", 0.3844, 0.3763, 0.8365], ["Si", 0.5613, 0.3938, 0.9414], ["O", 0.2929, 0.8947, 0.8559], ["O", 0.3287, 0.5983, 0.9608], ["O", 0.5039, 0.9511, 0.9613], ["O", 0.1201, 0.7767, 0.6214], ["O", 0.941, 0.9388, 0.8814], ["Si", 0.8538, 0.7644, 0.8825], ["Si", 0.0904, 0.3551, 0.697], ["O", 0.7094, 0.8978, 0.9632], ["O", 0.1733, 0.893, 0.9608], ["O", 0.9218, 0.9874, 0.8066], ["N", 0.7448, 0.7825, 0.653], ["O", 0.9992, 0.4533, 0.8365], ["O", 0.7368, 0.1465, 0.714], ["Si", 0.6992, 0.5116, 0.6392], ["B", 0.3988, 0.187, 0.6493], ["Si", 0.8029, 0.1341, 0.6843], ["Si", 0.884, 0.31, 0.8235], ["O", 0.7271, 0.2568, 0.8343], ["O", 0.9214, 0.1858, 0.8244], ["O", 0.7347, 0.6549, 0.8151], ["O", 0.5218, 0.0214, 0.6192], ["B", 0.8447, 0.9373, 0.9522], ["O", 0.5842, 0.5615, 0.628], ["O", 0.1287, 0.3211, 0.6258], ["B", 0.6913, 0.1834, 0.859], ["Si", 0.7362, 0.8444, 0.6854], ["O", 0.3004, 0.3982, 0.7538], ["O", 0.9806, 0.4739, 0.9628], ["O", 0.8959, 0.3399, 0.9224], ["Si", 0.1282, 0.649, 0.6353], ["Si", 0.9081, 0.8086, 0.6428], ["O", 0.7075, 0.9751, 0.8184], ["O", 0.6871, 0.711, 0.883], ["N", 0.5068, 0.5408, 0.6949], ["Si", 0.5689, 0.848, 0.8324], ["O", 0.1886, 0.0563, 0.7963], ["N", 0.2597, 0.3889, 0.9158], ["O", 0.4605, 0.3018, 0.7627], ["O", 0.1724, 0.3107, 0.9611], ["N", 0.9775, 0.1523, 0.9091], ["B", 0.9488, 0.6781, 0.7789], ["B", 0.0054, 0.7796, 0.6976], ["O", 0.9921, 0.8067, 0.6703], ["O", 0.8504, 0.2018, 0.622], ["O", 0.7214, 0.5238, 0.728], ["O", 0.7014, 0.0652, 0.9214], ["B", 0.2995, 0.1501, 0.8126], ["O", 0.3859, 0.6281, 0.666], ["O", 0.7997, 0.201, 0.8757], ["B", 0.8603, 0.6893, 0.8261], ["N", 0.0107, 0.4852, 0.6261], ["O", 0.9626, 0.0017, 0.9662], ["O", 0.5482, 0.7991, 0.9202], ["O", 0.9405, 0.7565, 0.758], ["O", 0.6368, 0.3444, 0.963], ["O", 0.1442, 0.4529, 0.8724], ["O", 0.5855, 0.2247, 0.7306], ["B", 0.374, 0.3344, 0.7468], ["O", 0.3236, 0.3733, 0.861], ["O", 0.392, 0.1162, 0.8235], ["Si", 0.5651, 0.7492, 0.8894], ["B", 0.8486, 0.0483, 0.8173], ["Si", 0.8732, 0.5339, 0.7309], ["B", 0.9765, 0.4479, 0.775], ["B", 0.9284, 0.002, 0.9046], ["O", 0.8388, 0.9109, 0.9244], ["O", 0.2949, 0.6838, 0.6268], ["O", 0.4603, 0.4535, 0.9588], ["O", 0.8968, 0.7179, 0.8533], ["O", 0.8769, 0.3481, 0.7901], ["O", 0.5712, 0.7639, 0.6185], ["N", 0.9568, 0.2798, 0.673], ["O", 0.5911, 0.8651, 0.866], ["Si", 0.1307, 0.226, 0.9275], ["B", 0.4015, 0.1634, 0.9041], ["O", 0.5559, 0.096, 0.8647], ["O", 0.5471, 0.6973, 0.823], ["O", 0.3471, 0.1694, 0.9656], ["O", 0.1619, 0.0979, 0.9277], ["O", 0.1166, 0.5113, 0.7042], ["Si", 0.1325, 0.3385, 0.7567], ["B", 0.3128, 0.7981, 0.8406], ["O", 0.774, 0.7474, 0.7055], ["O", 0.8952, 0.7078, 0.9098], ["N", 0.3939, 0.2871, 0.7194], ["O", 0.476, 0.2948, 0.9154], ["B", 0.3763, 0.7317, 0.6521], ["B", 0.0051, 0.882, 0.7432], ["Si", 0.2548, 0.0399, 0.9451], ["O", 0.4167, 0.6136, 0.8844], ["O", 0.8513, 0.6867, 0.9594], ["B", 0.4925, 0.266, 0.7365], ["O", 0.2305, 0.3572, 0.6869], ["O", 0.0216, 0.9987, 0.7549], ["O", 0.3369, 0.1477, 0.6244], ["O", 0.4136, 0.3071, 0.6619], ["B", 0.911, 0.3458, 0.9512], ["O", 0.4357, 0.8602, 0.8237], ["O", 0.5183, 0.472, 0.8292], ["B", 0.0843, 0.6048, 0.6932], ["Si", 0.6755, 0.5795, 0.7006], ["Si", 0.6065, 0.9328, 0.9407], ["O", 0.4517, 0.1154, 0.6638], ["B", 0.6298, 0.7061, 0.6338], ["O", 0.8435, 0.6526, 0.6252], ["B", 0.8105, 0.6415, 0.9329], ["Si", 0.5163, 0.0221, 0.6519], ["N", 0.2259, 0.6567, 0.8416], ["O", 0.672, 0.0792, 0.6638], ["B", 0.4845, 0.6531, 0.686], ["N", 0.9912, 0.644, 0.7071], ["O", 0.1436, 0.6701, 0.6688], ["O", 0.3671, 0.1512, 0.8764], ["O", 0.9432, 0.5577, 0.7647]]}, "structure_after_r2scan": {"lattice_angstrom": [[9.567, 5.524, 0.0], [-9.567, 5.524, 0.0], [0.0, 0.0, 47.869]], "sites_fractional": [["Ga", 0.0006, 0.4941, 0.5863], ["Ga", 0.1657, 0.8304, 0.5848], ["Ga", 0.9994, 0.9963, 0.5868], ["Ga", 0.163, 0.3304, 0.5883], ["Ga", 0.3354, 0.6712, 0.5863], ["Ga", 0.3328, 0.1654, 0.5874], ["Ga", 0.5072, 0.505, 0.5859], ["Ga", 0.6601, 0.8344, 0.584], ["Ga", 0.5008, 0.0047, 0.5834], ["Ga", 0.6681, 0.3341, 0.5867], ["Ga", 0.8409, 0.6671, 0.5832], ["Ga", 0.8337, 0.1699, 0.5855], ["N", 0.1678, 0.6633, 0.572], ["N", 0.3303, 0.9996, 0.5724], ["N", 0.1656, 0.1655, 0.5741], ["N", 0.3368, 0.5018, 0.5757], ["N", 0.4959, 0.8349, 0.5712], ["N", 0.5002, 0.3354, 0.5737], ["N", 0.6722, 0.6694, 0.5724], ["N", 0.8319, 0.9991, 0.5737], ["N", 0.6697, 0.1728, 0.5716], ["N", 0.8358, 0.4988, 0.5725], ["N", 0.0018, 0.8335, 0.5713], ["N", 0.003, 0.3328, 0.5712], ["Ga", 0.1665, 0.6658, 0.5318], ["Ga", 0.3324, 1.0, 0.5318], ["Ga", 0.1666, 0.1668, 0.5329], ["Ga", 0.3329, 0.4998, 0.5328], ["Ga", 0.4986, 0.8333, 0.531], ["Ga", 0.5, 0.3331, 0.5324], ["Ga", 0.6674, 0.6669, 0.5314], ["Ga", 0.8339, 0.0006, 0.5323], ["Ga", 0.668, 0.1684, 0.5314], ["Ga", 0.834, 0.499, 0.5318], ["Ga", 0.0007, 0.8339, 0.5311], ["Ga", 0.0008, 0.3337, 0.5316], ["N", 0.0, 0.5, 0.5185], ["N", 0.1667, 0.8333, 0.5185], ["N", 0.0, 0.0, 0.5185], ["N", 0.1667, 0.3333, 0.5185], ["N", 0.3333, 0.6667, 0.5185], ["N", 0.3333, 0.1667, 0.5185], ["N", 0.5, 0.5, 0.5185], ["N", 0.6667, 0.8333, 0.5185], ["N", 0.5, 0.0, 0.5185], ["N", 0.6667, 0.3333, 0.5185], ["N", 0.8333, 0.6667, 0.5185], ["N", 0.8333, 0.1667, 0.5185], ["Ga", 0.0, 0.5, 0.4776], ["Ga", 0.1667, 0.8333, 0.4776], ["Ga", 0.0, 0.0, 0.4776], ["Ga", 0.1667, 0.3333, 0.4776], ["Ga", 0.3333, 0.6667, 0.4776], ["Ga", 0.3333, 0.1667, 0.4776], ["Ga", 0.5, 0.5, 0.4776], ["Ga", 0.6667, 0.8333, 0.4776], ["Ga", 0.5, 0.0, 0.4776], ["Ga", 0.6667, 0.3333, 0.4776], ["Ga", 0.8333, 0.6667, 0.4776], ["Ga", 0.8333, 0.1667, 0.4776], ["N", 0.1667, 0.6667, 0.4642], ["N", 0.3333, 1.0, 0.4642], ["N", 0.1667, 0.1667, 0.4642], ["N", 0.3333, 0.5, 0.4642], ["N", 0.5, 0.8333, 0.4642], ["N", 0.5, 0.3333, 0.4642], ["N", 0.6667, 0.6667, 0.4642], ["N", 0.8333, 1.0, 0.4642], ["N", 0.6667, 0.1667, 0.4642], ["N", 0.8333, 0.5, 0.4642], ["N", 0.0, 0.8333, 0.4642], ["N", 1.0, 0.3333, 0.4642], ["Ga", 0.1667, 0.6667, 0.4234], ["Ga", 0.3333, 1.0, 0.4234], ["Ga", 0.1667, 0.1667, 0.4234], ["Ga", 0.3333, 0.5, 0.4234], ["Ga", 0.5, 0.8333, 0.4234], ["Ga", 0.5, 0.3333, 0.4234], ["Ga", 0.6667, 0.6667, 0.4234], ["Ga", 0.8333, 1.0, 0.4234], ["Ga", 0.6667, 0.1667, 0.4234], ["Ga", 0.8333, 0.5, 0.4234], ["Ga", 0.0, 0.8333, 0.4234], ["Ga", 1.0, 0.3333, 0.4234], ["N", 0.0, 0.5, 0.41], ["N", 0.1667, 0.8333, 0.41], ["N", 0.0, 0.0, 0.41], ["N", 0.1667, 0.3333, 0.41], ["N", 0.3333, 0.6667, 0.41], ["N", 0.3333, 0.1667, 0.41], ["N", 0.5, 0.5, 0.41], ["N", 0.6667, 0.8333, 0.41], ["N", 0.5, 0.0, 0.41], ["N", 0.6667, 0.3333, 0.41], ["N", 0.8333, 0.6667, 0.41], ["N", 0.8333, 0.1667, 0.41], ["Ga", 0.0, 0.5, 0.3691], ["Ga", 0.1667, 0.8333, 0.3691], ["Ga", 0.0, 0.0, 0.3691], ["Ga", 0.1667, 0.3333, 0.3691], ["Ga", 0.3333, 0.6667, 0.3691], ["Ga", 0.3333, 0.1667, 0.3691], ["Ga", 0.5, 0.5, 0.3691], ["Ga", 0.6667, 0.8333, 0.3691], ["Ga", 0.5, 0.0, 0.3691], ["Ga", 0.6667, 0.3333, 0.3691], ["Ga", 0.8333, 0.6667, 0.3691], ["Ga", 0.8333, 0.1667, 0.3691], ["N", 0.1667, 0.6667, 0.3557], ["N", 0.3333, 1.0, 0.3557], ["N", 0.1667, 0.1667, 0.3557], ["N", 0.3333, 0.5, 0.3557], ["N", 0.5, 0.8333, 0.3557], ["N", 0.5, 0.3333, 0.3557], ["N", 0.6667, 0.6667, 0.3557], ["N", 0.8333, 1.0, 0.3557], ["N", 0.6667, 0.1667, 0.3557], ["N", 0.8333, 0.5, 0.3557], ["N", 0.0, 0.8333, 0.3557], ["N", 1.0, 0.3333, 0.3557], ["H", 0.3333, 1.0, 0.3344], ["H", 0.1667, 0.1667, 0.3344], ["H", 0.3333, 0.5, 0.3344], ["H", 0.5, 0.8333, 0.3344], ["H", 0.6667, 0.6667, 0.3344], ["H", 0.6667, 0.1667, 0.3344], ["H", 0.8333, 0.5, 0.3344], ["H", 0.0, 0.8333, 0.3344], ["H", 1.0, 0.3333, 0.3344], ["Ga", 0.9991, 0.4997, 0.0002], ["Ga", 0.1672, 0.8417, 0.9973], ["Ga", 0.9945, 0.997, 0.0031], ["Ga", 0.1606, 0.3237, 0.0021], ["Ga", 0.3301, 0.659, 0.9982], ["Ga", 0.3352, 0.1653, 0.0029], ["Ga", 0.4967, 0.4954, 0.001], ["Ga", 0.6682, 0.8391, 0.0021], ["Ga", 0.4992, 0.995, 0.9986], ["Ga", 0.663, 0.3333, 0.9999], ["Ga", 0.8351, 0.6652, 0.9972], ["Ga", 0.8358, 0.1741, 0.0012], ["N", 0.1684, 0.6715, 0.0108], ["N", 0.3365, 0.9972, 0.0137], ["N", 0.1644, 0.1615, 0.0147], ["N", 0.33, 0.4935, 0.0135], ["N", 0.4954, 0.8258, 0.013], ["N", 0.4996, 0.335, 0.015], ["N", 0.6659, 0.6668, 0.0112], ["N", 0.8303, 0.0048, 0.0155], ["N", 0.6625, 0.1654, 0.0127], ["N", 0.8314, 0.5002, 0.0131], ["N", 0.9975, 0.8301, 0.0133], ["N", 0.0042, 0.3367, 0.0151], ["Ga", 0.1673, 0.6682, 0.0528], ["Ga", 0.3338, 0.9985, 0.054], ["Ga", 0.1665, 0.1663, 0.055], ["Ga", 0.333, 0.4995, 0.0543], ["Ga", 0.4987, 0.8323, 0.0539], ["Ga", 0.5005, 0.3338, 0.0549], ["Ga", 0.6674, 0.6665, 0.0535], ["Ga", 0.833, 0.0013, 0.0553], ["Ga", 0.6654, 0.1663, 0.0537], ["Ga", 0.8329, 0.5004, 0.0537], ["Ga", 1.0, 0.8319, 0.0538], ["Ga", 0.0006, 0.334, 0.055], ["N", 0.0, 0.5, 0.0676], ["N", 0.1667, 0.8333, 0.0676], ["N", 0.0, 0.0, 0.0676], ["N", 0.1667, 0.3333, 0.0676], ["N", 0.3333, 0.6667, 0.0676], ["N", 0.3333, 0.1667, 0.0676], ["N", 0.5, 0.5, 0.0676], ["N", 0.6667, 0.8333, 0.0676], ["N", 0.5, 0.0, 0.0676], ["N", 0.6667, 0.3333, 0.0676], ["N", 0.8333, 0.6667, 0.0676], ["N", 0.8333, 0.1667, 0.0676], ["Ga", 0.0, 0.5, 0.1085], ["Ga", 0.1667, 0.8333, 0.1085], ["Ga", 0.0, 0.0, 0.1085], ["Ga", 0.1667, 0.3333, 0.1085], ["Ga", 0.3333, 0.6667, 0.1085], ["Ga", 0.3333, 0.1667, 0.1085], ["Ga", 0.5, 0.5, 0.1085], ["Ga", 0.6667, 0.8333, 0.1085], ["Ga", 0.5, 0.0, 0.1085], ["Ga", 0.6667, 0.3333, 0.1085], ["Ga", 0.8333, 0.6667, 0.1085], ["Ga", 0.8333, 0.1667, 0.1085], ["N", 0.1667, 0.6667, 0.1219], ["N", 0.3333, 1.0, 0.1219], ["N", 0.1667, 0.1667, 0.1219], ["N", 0.3333, 0.5, 0.1219], ["N", 0.5, 0.8333, 0.1219], ["N", 0.5, 0.3333, 0.1219], ["N", 0.6667, 0.6667, 0.1219], ["N", 0.8333, 1.0, 0.1219], ["N", 0.6667, 0.1667, 0.1219], ["N", 0.8333, 0.5, 0.1219], ["N", 0.0, 0.8333, 0.1219], ["N", 1.0, 0.3333, 0.1219], ["Ga", 0.1667, 0.6667, 0.1628], ["Ga", 0.3333, 1.0, 0.1628], ["Ga", 0.1667, 0.1667, 0.1628], ["Ga", 0.3333, 0.5, 0.1628], ["Ga", 0.5, 0.8333, 0.1628], ["Ga", 0.5, 0.3333, 0.1628], ["Ga", 0.6667, 0.6667, 0.1628], ["Ga", 0.8333, 1.0, 0.1628], ["Ga", 0.6667, 0.1667, 0.1628], ["Ga", 0.8333, 0.5, 0.1628], ["Ga", 0.0, 0.8333, 0.1628], ["Ga", 1.0, 0.3333, 0.1628], ["N", 0.0, 0.5, 0.1761], ["N", 0.1667, 0.8333, 0.1761], ["N", 0.0, 0.0, 0.1761], ["N", 0.1667, 0.3333, 0.1761], ["N", 0.3333, 0.6667, 0.1761], ["N", 0.3333, 0.1667, 0.1761], ["N", 0.5, 0.5, 0.1761], ["N", 0.6667, 0.8333, 0.1761], ["N", 0.5, 0.0, 0.1761], ["N", 0.6667, 0.3333, 0.1761], ["N", 0.8333, 0.6667, 0.1761], ["N", 0.8333, 0.1667, 0.1761], ["Ga", 0.0, 0.5, 0.217], ["Ga", 0.1667, 0.8333, 0.217], ["Ga", 0.0, 0.0, 0.217], ["Ga", 0.1667, 0.3333, 0.217], ["Ga", 0.3333, 0.6667, 0.217], ["Ga", 0.3333, 0.1667, 0.217], ["Ga", 0.5, 0.5, 0.217], ["Ga", 0.6667, 0.8333, 0.217], ["Ga", 0.5, 0.0, 0.217], ["Ga", 0.6667, 0.3333, 0.217], ["Ga", 0.8333, 0.6667, 0.217], ["Ga", 0.8333, 0.1667, 0.217], ["N", 0.1667, 0.6667, 0.2304], ["N", 0.3333, 1.0, 0.2304], ["N", 0.1667, 0.1667, 0.2304], ["N", 0.3333, 0.5, 0.2304], ["N", 0.5, 0.8333, 0.2304], ["N", 0.5, 0.3333, 0.2304], ["N", 0.6667, 0.6667, 0.2304], ["N", 0.8333, 1.0, 0.2304], ["N", 0.6667, 0.1667, 0.2304], ["N", 0.8333, 0.5, 0.2304], ["N", 0.0, 0.8333, 0.2304], ["N", 1.0, 0.3333, 0.2304], ["H", 0.3333, 1.0, 0.2517], ["H", 0.1667, 0.1667, 0.2517], ["H", 0.3333, 0.5, 0.2517], ["H", 0.5, 0.8333, 0.2517], ["H", 0.6667, 0.6667, 0.2517], ["H", 0.6667, 0.1667, 0.2517], ["H", 0.8333, 0.5, 0.2517], ["H", 0.0, 0.8333, 0.2517], ["H", 1.0, 0.3333, 0.2517], ["Si", 0.3865, 0.3707, 0.6904], ["Si", 0.842, 0.1963, 0.9077], ["O", 0.6794, 0.5434, 0.9266], ["O", 0.9525, 0.6989, 0.8062], ["B", 0.5954, 0.612, 0.8261], ["Si", 0.9948, 0.3254, 0.6372], ["O", 0.1042, 0.4651, 0.7666], ["O", 0.3146, 0.285, 0.8175], ["O", 0.8476, 0.3873, 0.7283], ["Si", 0.0589, 0.0692, 0.7869], ["O", 0.8579, 0.2235, 0.9647], ["O", 0.6715, 0.3773, 0.6244], ["O", 0.0779, 0.2206, 0.7801], ["O", 0.5809, 0.7961, 0.6931], ["O", 0.7234, 0.5248, 0.6731], ["O", 0.06, 0.2819, 0.7276], ["Si", 0.3156, 0.4644, 0.9482], ["B", 0.7277, 0.2597, 0.7251], ["Si", 0.4033, 0.0668, 0.8545], ["O", 0.051, 0.8914, 0.7164], ["O", 0.8418, 0.014, 0.6896], ["O", 0.4302, 0.866, 0.6613], ["O", 0.358, 0.0517, 0.9196], ["Si", 0.2795, 0.4669, 0.8832], ["B", 0.1274, 0.5391, 0.8507], ["O", 0.9883, 0.9444, 0.6234], ["B", 0.3802, 0.3813, 0.8384], ["Si", 0.563, 0.4011, 0.9413], ["O", 0.295, 0.9023, 0.8557], ["O", 0.3306, 0.6034, 0.9613], ["O", 0.5034, 0.9537, 0.9613], ["O", 0.1251, 0.7792, 0.6216], ["O", 0.9453, 0.9467, 0.8817], ["Si", 0.8577, 0.7726, 0.8826], ["Si", 0.0975, 0.361, 0.6976], ["O", 0.7085, 0.9014, 0.9632], ["O", 0.1751, 0.8992, 0.961], ["O", 0.9268, 0.9899, 0.8076], ["N", 0.7527, 0.7876, 0.6532], ["O", 0.998, 0.4549, 0.8371], ["O", 0.7504, 0.1579, 0.7152], ["Si", 0.7034, 0.5163, 0.6396], ["B", 0.4013, 0.192, 0.6496], ["Si", 0.8092, 0.1421, 0.6851], ["Si", 0.8863, 0.3123, 0.8239], ["O", 0.7277, 0.2574, 0.834], ["O", 0.9215, 0.1864, 0.825], ["O", 0.7301, 0.6567, 0.8171], ["O", 0.5346, 0.0368, 0.6195], ["B", 0.8443, 0.942, 0.9521], ["O", 0.5897, 0.5672, 0.6282], ["O", 0.1334, 0.3232, 0.626], ["B", 0.6921, 0.1877, 0.859], ["Si", 0.7425, 0.8506, 0.6855], ["O", 0.3051, 0.3997, 0.7548], ["O", 0.9817, 0.4784, 0.963], ["O", 0.8919, 0.3443, 0.9226], ["Si", 0.1342, 0.6523, 0.6356], ["Si", 0.9153, 0.8125, 0.6431], ["O", 0.7095, 0.9728, 0.8184], ["O", 0.6919, 0.7205, 0.8831], ["N", 0.5133, 0.5472, 0.6952], ["Si", 0.5662, 0.8503, 0.8321], ["O", 0.1962, 0.0656, 0.7968], ["N", 0.2576, 0.3949, 0.916], ["O", 0.4703, 0.3096, 0.7632], ["O", 0.1738, 0.3157, 0.9615], ["N", 0.9772, 0.1581, 0.9096], ["B", 0.9501, 0.6801, 0.7792], ["B", 0.0141, 0.7855, 0.6976], ["O", 0.0003, 0.8115, 0.6702], ["O", 0.8561, 0.2034, 0.6224], ["O", 0.7291, 0.5313, 0.7282], ["O", 0.7014, 0.0701, 0.9217], ["B", 0.3075, 0.1609, 0.813], ["O", 0.3938, 0.6341, 0.6656], ["O", 0.8004, 0.2055, 0.8758], ["B", 0.8585, 0.6953, 0.8268], ["N", 0.0169, 0.4882, 0.6262], ["O", 0.9619, 0.0069, 0.9663], ["O", 0.5486, 0.803, 0.9199], ["O", 0.9408, 0.7499, 0.7562], ["O", 0.6393, 0.3531, 0.963], ["O", 0.1431, 0.4735, 0.8748], ["O", 0.5966, 0.2357, 0.7307], ["B", 0.3808, 0.3389, 0.7475], ["O", 0.3017, 0.3711, 0.8607], ["O", 0.4, 0.1273, 0.8238], ["Si", 0.5658, 0.753, 0.889], ["B", 0.8503, 0.0491, 0.8177], ["Si", 0.8837, 0.5471, 0.7319], ["B", 0.9825, 0.4502, 0.7757], ["B", 0.9298, 0.0089, 0.9048], ["O", 0.84, 0.917, 0.9244], ["O", 0.301, 0.6888, 0.6266], ["O", 0.4601, 0.4575, 0.9589], ["O", 0.9012, 0.7268, 0.8535], ["O", 0.8815, 0.3489, 0.7903], ["O", 0.5794, 0.7723, 0.6193], ["N", 0.9639, 0.2856, 0.6734], ["O", 0.5883, 0.8676, 0.8658], ["Si", 0.131, 0.2318, 0.9277], ["B", 0.4031, 0.1706, 0.9038], ["O", 0.5574, 0.1033, 0.8656], ["O", 0.5411, 0.6974, 0.8232], ["O", 0.3497, 0.1733, 0.9657], ["O", 0.1631, 0.1045, 0.9282], ["O", 0.1256, 0.5178, 0.7045], ["Si", 0.1377, 0.3413, 0.7574], ["B", 0.3114, 0.8032, 0.84], ["O", 0.7805, 0.7545, 0.7057], ["O", 0.8974, 0.7148, 0.9101], ["N", 0.4017, 0.294, 0.72], ["O", 0.4778, 0.3018, 0.9155], ["B", 0.3844, 0.7372, 0.6516], ["B", 0.0071, 0.8816, 0.7432], ["Si", 0.2563, 0.0454, 0.9448], ["O", 0.4218, 0.6128, 0.8847], ["O", 0.8523, 0.6938, 0.9596], ["B", 0.5027, 0.2753, 0.7369], ["O", 0.238, 0.3638, 0.6875], ["O", 0.0241, 0.9942, 0.7564], ["O", 0.338, 0.1553, 0.6247], ["O", 0.4203, 0.3128, 0.6625], ["B", 0.9095, 0.3505, 0.9513], ["O", 0.4378, 0.8695, 0.8233], ["O", 0.5184, 0.4787, 0.835], ["B", 0.091, 0.6093, 0.6933], ["Si", 0.6823, 0.5864, 0.701], ["Si", 0.6056, 0.936, 0.9404], ["O", 0.4494, 0.1159, 0.6639], ["B", 0.6373, 0.7124, 0.6341], ["O", 0.848, 0.656, 0.6253], ["B", 0.812, 0.6492, 0.9331], ["Si", 0.5222, 0.0297, 0.6522], ["N", 0.2244, 0.664, 0.8404], ["O", 0.6763, 0.0923, 0.6653], ["B", 0.4914, 0.659, 0.686], ["N", 0.0007, 0.6511, 0.7071], ["O", 0.1515, 0.6739, 0.6688], ["O", 0.369, 0.1592, 0.8763], ["O", 0.9513, 0.5615, 0.7659]]}, "definitions": "The barrier for holes is the channel's valence edge less the insulator's, and that for electrons is the insulator's conduction edge less the channel's. By our own rule, the glass's valence edge passes over one filled level for every 20 anions, which in oxides usually puts it 0.2 to 0.7 eV under the highest, and with nitrogen can put it further. Its conduction edge passes over up to as many empty levels that are spread over fewer than ten atoms.", "notes_on_the_results": {"known_limit": "Against 12 measured cases on GaN and SiC, ten of this method's conduction edges were within about 0.8 eV, as often high as low. MgO's was about 3 eV too low, and that of an oxide of Al and Ti 1.5 eV too high. So a change in the barrier for electrons between insulators was no better than predicting none. ", "why_null": "Most of this design's stacks have no gap, so charge can cross their interfaces and pin the line-up. The mean barriers are left null, as are those of each stack with no gap."}, "run_times": ["r²SCAN and HSE06 on the channel's crystal (4 atoms): 11 s on 16 vCPUs (Intel Xeon).", "melt, quench and vibrations of the glass with PET-MAD, 6 runs (128 atoms): 2,780 to 3,045 s each on 4 vCPUs (AMD EPYC).", "r²SCAN relaxation of the glass in the DFT code, 6 runs (128 atoms): 94 to 428 s each on 16 vCPUs (AMD EPYC, Intel Xeon).", "levels of the glass in the DFT code, once with HSE06 and twice with dielectric-dependent PBE0, 6 runs (128 atoms): 265 to 539 s each on 16 vCPUs (AMD EPYC, Intel Xeon).", "melt and quench of the insulator on the channel with PET-MAD, 10 runs (310 atoms): 1,288 to 3,826 s each on 16 vCPUs (AMD EPYC).", "r²SCAN relaxation of the stack in the DFT code, 10 runs (400 atoms): 438 to 1,056 s each on 16 vCPUs (AMD EPYC, Intel Xeon)."]}